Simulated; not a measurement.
{"series": "Films of Cu3Ge (space group Pmmn) with diffuse faces", "what_changes": "the face and the current's direction", "about": "These values are gathered from the members' own records, and the series may have further members that aren't given here. A pair of members is compared in the methods that have both. The methods disagree on it if two put it in opposite orders, each by more than any stated margin, and it's otherwise too close to tell if one is within that margin. Signs are counted likewise. A percentage is null where the mean size is within the margin. Agreement between methods doesn't show that they're right.", "quantities": [{"quantity": "the resistivity at 10 nm and 295 K, in µΩ cm", "methods_and_checks": ["Plane-wave PAW DFT, on perfect crystals, each at its functional's own 0 K lattice. Each film or square line is a flawless single crystal at 295 K, with the bulk's bands, and with walls that are assumed to scatter every electron diffusely. Grain boundaries, liners, surface states and confinement are left out, so the narrowest widths only show that model's limit. It's solved in the relaxation-time approximation, in which each state takes the transport time of the nearest patch of the Fermi surface in the bulk's full Boltzmann solution for scattering by phonons. A mean is over 192 evenly spread orientations, as for long grains in series. This model passed its lab check on elemental metals' films. With diffuse faces the main method differed from 16 measured rises in resistivity of thin single-crystal films, of 6 elemental metals and nearly all from one laboratory, by 39% on average (12 too low), where our limit for passing is 50%, and gave about half of the one magnet's. It differed from 12 less certain values by a factor of 1.5 on average. An earlier study of this model missed a stricter limit on more films. Lines are unchecked. No compound has a firm check. The indices count a conventional cell whose a, b and c are 4.17, 5.23 and 4.53 Å."], "members": [{"member": "(001), with the current along [100]", "r²SCAN": 9.41, "PBEsol": 9.22, "RPBE": 11.1}, {"member": "(001), with the current at right angles to [100]", "r²SCAN": 11.3, "PBEsol": 11.0, "RPBE": 13.5}, {"member": "(100), with the current along [001]", "r²SCAN": 14.2, "PBEsol": 14.8, "RPBE": 17.7}, {"member": "(100), with the current at right angles to [001]", "r²SCAN": 11.6, "PBEsol": 11.5, "RPBE": 14.0}, {"member": "(010), with the current along [100]", "r²SCAN": 10.0, "PBEsol": 9.88, "RPBE": 11.8}, {"member": "(010), with the current at right angles to [100]", "r²SCAN": 15.8, "PBEsol": 16.1, "RPBE": 19.0}, {"member": "(110), with the current along [001]", "r²SCAN": 15.2, "PBEsol": 15.6, "RPBE": 18.5}, {"member": "(110), with the current at right angles to [001]", "r²SCAN": 12.0, "PBEsol": 11.7, "RPBE": 13.9}, {"member": "(101), with the current along [010]", "r²SCAN": 12.0, "PBEsol": 11.7, "RPBE": 14.2}, {"member": "(101), with the current at right angles to [010]", "r²SCAN": 13.4, "PBEsol": 13.3, "RPBE": 15.5}, {"member": "(011), with the current along [100]", "r²SCAN": 9.63, "PBEsol": 9.46, "RPBE": 11.4}, {"member": "(011), with the current at right angles to [100]", "r²SCAN": 12.9, "PBEsol": 12.9, "RPBE": 15.3}, {"member": "(111), with the current along [10-1]", "r²SCAN": 12.8, "PBEsol": 12.8, "RPBE": 15.1}, {"member": "(111), with the current at right angles to [10-1]", "r²SCAN": 11.9, "PBEsol": 11.8, "RPBE": 14.2}], "agreement": {"margin": 0.1, "all methods": {"on_each_member's_sign": {"agree": 14, "disagree": 0}, "on_each_pair's_order": {"agree": 86, "disagree": 0, "too_close_to_tell": 5}}, "PBEsol against r²SCAN": {"on_each_member's_sign": {"agree": 14, "disagree": 0}, "on_each_pair's_order": {"agree": 87, "disagree": 0, "too_close_to_tell": 4}, "mean_difference": -0.0271, "mean_absolute_difference_as_percent_of_the_mean_size": 1.7, "mean_absolute_difference_in_changes_between_members_as_percent_of_their_mean_size": 13.1}, "RPBE against r²SCAN": {"on_each_member's_sign": {"agree": 14, "disagree": 0}, "on_each_pair's_order": {"agree": 86, "disagree": 0, "too_close_to_tell": 5}, "mean_difference": 2.36, "mean_absolute_difference_as_percent_of_the_mean_size": 19.2, "mean_absolute_difference_in_changes_between_members_as_percent_of_their_mean_size": 28.3}}}]}